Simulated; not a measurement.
{"formula": "La3RhSe2", "space_group": "I4/mmm", "property": "band gap", "method": {"name": "HSE06, without phonons or spin–orbit coupling", "program": "dft", "known_error": "In our tests HSE06 closed several narrow gaps, of up to 0.3 eV, and an optical one of 0.75 eV. A zero can also be false where the real crystal has a lower symmetry."}, "notes": ["The calculation keeps the crystal's symmetry, so it could miss a gap that needs orbitals or charges to order, or atoms to pair."], "structure": {"cell": {"a": 4.325, "c": 17.834}, "sites": [["La", "2a", 0, 0, 0], ["La", "4e", 0, 0, 0.3464], ["Rh", "2b", 0, 0, 0.5], ["Se", "4e", 0, 0, 0.1715]], "relaxed_in": "r²SCAN+rVV10", "starting_structure": "a calculated one from the Alexandria database"}, "values": {"band_gap_eV": 0.0}, "ground_state": {"method": "r²SCAN+rVV10", "program": "dft", "energy_above_hull_meV_per_atom": 50, "band_gap_eV": 0.0, "magnetic_order": "none"}, "run_times": {"this_property": ["HSE06 single point with band energies (6 atoms, 147 k-points, bands at 8 k-points): 27 s on 16 vCPUs (AMD EPYC).", "HSE06 single point (6 atoms, 147 k-points): 20 s on 16 vCPUs (AMD EPYC).", "Together these used 13 vCPU-minutes."]}}